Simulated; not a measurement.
{"formula": "Ag5In", "space_group": "Cmmm", "property": "plasma frequency and Fermi velocity", "method": {"name": "r²SCAN", "program": "The DFT code and BoltzTraP2 26.3.1", "known_error": "In our tests on 28 metals, its plasma frequencies missed the measured ones by 13% in the median and were mostly too high, most of all in the magnets Fe and FeSn, at 1.7 and 2.6 times the measured."}, "notes": ["BoltzTraP2 interpolated the bands from 5704 irreducible k-points. The sums over the Fermi surface are at 300 K, without spin–orbit coupling. The plasma frequency is Drude's, unscreened. All electrons are taken to have one mean free path λ, which isn't calculated. Correlations that make electrons heavier are left out."], "structure": {"cell": {"a": 4.119, "b": 12.396, "c": 4.232}, "sites": [["Ag", "2a", 0, 0, 0], ["Ag", "4i", 0, 0.3309, 0], ["Ag", "4j", 0, 0.1681, 0.5], ["In", "2c", 0.5, 0, 0.5]], "relaxed_in": "r²SCAN", "starting_structure": "a calculated one from the Alexandria database"}, "values": {"plasma_frequency_eV": 8.08, "rms_fermi_velocity_1e5_m_per_s": 12.8, "resistivity_times_mean_free_path_1e-16_ohm_m2": 9.99, "lowest_plasma_frequency_eV": 7.88, "highest_plasma_frequency_eV": 8.27, "resistivity_times_mean_free_path_along_best_axis_1e-16_ohm_m2": 9.43, "resistivity_times_mean_free_path_along_worst_axis_1e-16_ohm_m2": 10.8}, "ground_state": {"method": "r²SCAN", "program": "dft", "energy_above_hull_meV_per_atom": 7, "magnetic_order": "none"}, "notes_on_the_results": {"notes": ["The plasma frequency is 8.27 eV along a, 8.09 along c and 7.88 along b, with a root mean square of 8.08. On their own k-mesh, these sums have 0.27 states per eV and atom at the Fermi level.", "The resistivity times λ is 9.43 × 10⁻¹⁶ Ω m² along a, 9.87 along c and 10.8 along b, with a harmonic mean of 9.99.", "The remaining notes are on the crystal's structure and ground state.", "Another structure of this formula, one from Alexandria in space group C2/m, lies 7 meV per atom below the crystal."]}, "run_times": {"this_property": ["r²SCAN single point with band energies (6 atoms, 400 k-points, bands at 132 k-points): 32 s on 4 vCPUs (Intel Xeon).", "r²SCAN single point with band energies, 13 runs (6 atoms, 400 k-points): from 6 s (bands at 318 k-points) to 24 s (bands at 1,141 k-points) on 16 vCPUs (Intel Xeon), summing to 3.4 min.", "BoltzTraP2, band interpolation and Boltzmann transport, 4 runs (6 atoms, 4 bands): from 7 s (132 irreducible k-points) to 34 s (2,142 irreducible k-points) on 4 vCPUs (AMD EPYC), summing to 60 s.", "BoltzTraP2, band interpolation and Boltzmann transport (6 atoms, 4 bands, 5,704 irreducible k-points): 2.4 min on 32 vCPUs (AMD EPYC).", "Together these used 2.3 vCPU-hours."]}}